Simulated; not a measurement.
{"formula": "FeSO4·H2O", "space_group": "C2/c", "property": "relaxed structure and ground state", "method": {"name": "r²SCAN", "program": "VASP 6.6.1", "in_general": "The crystal is relaxed with density functional theory in VASP, a plane-wave PAW code, using r²SCAN, a meta-GGA functional, with spin. DFT starts from a learned potential's guess (PET-MAD or PET-OMat) where that lies near the starting structure, and from the starting structure too where the guess goes far. A few collinear magnetic orders are tried wherever a moment survives, and the relaxation keeps the starting symmetry unless such an order lowers it. All this is at 0 K, for perfectly ordered crystals, without zero-point energy, spin–orbit coupling, a Hubbard U or long-range dispersion forces. VASP gives the energies, forces and stresses, and our own optimiser moves the atoms and the cell, with the stress corrected for the finite cutoff."}, "structure": {"cell": {"a": 6.981, "b": 7.641, "c": 7.601, "beta": 115.93}, "sites": [["Fe", "4c", 0.25, 0.25, 0], ["H", "8f", 0.0858, 0.0329, 0.707], ["S", "4e", 0, 0.4102, 0.25], ["O", "4e", 0, 0.892, 0.25], ["O", "8f", 0.0164, 0.3015, 0.0983], ["O", "8f", 0.1921, 0.475, 0.8388]], "relaxed_in": "r²SCAN", "starting_structure": "a measured one from the Crystallography Open Database", "before_relaxation": {"space_group": "C2/c", "cell": {"a": 7.116, "b": 7.518, "c": 7.599, "beta": 116.31}, "sites": [["Fe", "4c", 0.25, 0.25, 0], ["H", "8f", 0.0475, 0.0166, 0.6871], ["S", "4e", 0, 0.3962, 0.25], ["O", "4e", 0, 0.8989, 0.25], ["O", "8f", 0.0289, 0.2839, 0.1058], ["O", "8f", 0.1868, 0.4918, 0.8499]]}}, "values": {"volume_Å3_per_atom": 10.13, "density_g_per_cm3": 3.1, "formation_energy_eV_per_atom": -1.353, "cohesive_energy_eV_per_atom": 4.27, "band_gap_eV": 1.4, "least_direct_gap_eV": 1.42, "magnetic_order": "antiferromagnetic", "net_spin_moment_μB_per_formula_unit": 0.0, "largest_atomic_spin_moment_μB": 3.43}, "measured": ["Measured at 298 K: a = 7.116 Å, b = 7.518 Å, c = 7.599 Å and β = 116.31° (Kaduk, Acta Crystallographica B, 2002; COD 2103101). The relaxed volume is 0.1% larger. In the measured cell, the relaxed fractional coordinates put every atom but H within 0.17 Å of its measured place, and every H within 0.28 Å. A measured place of H is often rough, above all where it was found with X-rays, which hardly see H and put it too near the atom that it is bonded to."], "notes_on_the_results": {"notes": ["Relaxed FeSO₄·H₂O: space group C2/c, 18 atoms in the primitive cell, 10.13 Å³ per atom, 3.10 g/cm³", "Neighbours: Fe has 6 O (2 at 2.05, 2 at 2.11 and 2 at 2.22 Å) [FeO₆ octahedron, angles 86 to 94°]. H has 1 O at 0.98 Å, and faces 1 O at 1.79 Å (O–H···O 156°). S has 4 O (2 at 1.47 and 2 at 1.49 Å). O1 has 2 H at 0.98 Å (109° apart) and 2 Fe at 2.22 Å (Fe–O–Fe 122°). O2 has 1 S at 1.47 Å and 1 Fe at 2.11 Å (S–O–Fe 136°). O3 has 1 S at 1.49 Å and 1 Fe at 2.05 Å (S–O–Fe 132°). The shortest Fe–Fe distance is 3.88 Å.", "DFT ends in this structure both from the starting structure and from a learned potential's guess.", "Formation energy: −1.353 eV per atom, from ferromagnetic bcc Fe (space group Im-3m), H₂ molecules, orthorhombic S₈ (space group Fddd) and O₂ molecules.", "Magnetism: antiferromagnetic, with no net moment. Spins are opposed in all of the Fe–Fe pairs at 3.88 Å and in none at 5.18 Å. The spins form alternating (001) layers, 3.4 Å apart. The moments within atomic spheres, whose radii are about 0.4 of each atom's shortest bond and so grow with it, are Fe ±3.43, O3 ±0.04 μB.", "No state is clearly lower than this one, of those found from ten collinear starts. On the structure relaxed from parallel spins, rougher runs with fewer k-points give the states these energies in meV per Fe, by the share of Fe–Fe pairs that are opposed: all at 3.88 Å and half at 5.18 Å, −12.4; all at 3.88 Å and all at 5.18 Å, −11.9; half at 3.88 Å and half at 5.18 Å, −10.4; this order (all at 3.88 Å and none at 5.18 Å), −8.5; parallel, 0. With the full k-points, and relaxed only where that promised a gain, this state lies 8.5 meV per Fe below parallel spins. Relaxing this order promised next to no gain, so its structure is the one to which the parallel start relaxed. The list leaves out further states, from −4.2 up.", "Band gap (r²SCAN): 1.40 eV, indirect, from the zone-boundary point k = (0, 1, 0) to the zone-boundary point k = (0.5, 0.5, −0.5). The least direct gap is 1.42 eV, at the zone-boundary point k = (0.5, 0.5, −0.5). Here k is in the reciprocal axes of the conventional cell."]}, "run_times": {"this_calculation": ["VASP, r²SCAN single point, 12 runs (light settings): from 78 s (18 atoms, 32 k-points) to 13 min (36 atoms, 16 k-points, spin-polarised) on 4 vCPUs, summing to 74 min.", "VASP, r²SCAN single point, 7 runs (spin-polarised): from 5.8 min (36 atoms, 24 k-points, light settings) to 37 min (36 atoms, 64 k-points) on 16 vCPUs, summing to 89 min.", "The learned potential PET-OMat, finite-difference Hessian to precondition DFT's relaxation, 2 runs (18 atoms): 11 to 12 s each on 4 vCPUs (AMD EPYC).", "VASP, r²SCAN relaxation, 2 runs (18 atoms, spin-polarised): 17 min (32 k-points, 5 steps) and 20 min (18 k-points, 10 steps) on 16 vCPUs (AMD EPYC).", "VASP, r²SCAN single point with band energies (18 atoms, 128 k-points, bands at 183 k-points, spin-polarised): 22 min on 16 vCPUs (AMD EPYC).", "Together these used 45 vCPU-hours."]}}